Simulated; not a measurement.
{"formula": "Mg5Pd2Zn", "space_group": "Pbam", "property": "orbital make-up of the electronic states", "method": {"name": "r²SCAN, with Löwdin's projections of the states", "program": "our DFT code", "known_error": "In our tests on 61 crystals, our DFT code and VASP agreed within 0.05 eV on a centre and 1 point on a share nine times in ten, but another choice of orbitals often changes a share by 10 to 60% of itself, and typically moves a centre by 0.1 eV, or by 0.3 for an early metal's d and 0.7 for a metal's p."}, "notes": ["Our DFT code projects the states on free atoms' orbitals, made orthogonal by Löwdin's method, and our own script averages over energy, so counts and shares are approximate.", "A shell's centre is the mean energy of the middle 80% of its filled states, over all its element's atoms, and its marks are the means around their 10% and 90% points. Its count includes its share of the bonds, so a formally empty shell has one too.", "In our tests against measurement (in arXiv:1505.05245 and arXiv:2007.11150), r²SCAN put the d states of Zn and Cd 1.6 to 3.2 eV too high.", "Energies are from the Fermi level, and states are counted down to −12 eV, or −17 for Zn 3d. A shell may have gaps between its marks, so its centre is a mean and needn't be a level. Weight in a distant band can pull a mark far out, and the centre too.", "Densities of states are of both spins, and are converged to about 5%, except beside narrow peaks and in dips. Those at the Fermi level are averaged over about 0.1 eV, so beside a steep edge they take in its tail."], "caution": "Some of these results are doubtful; see the notes after them.", "values": {"filled_shells": {"Pd 4d": {"electrons_per_atom": 9.7, "centre_eV": -3.14, "lower_mark_eV": -3.9, "upper_mark_eV": -2.2}, "Zn 3d": {"electrons_per_atom": 10.0, "centre_eV": -7.69, "lower_mark_eV": -7.8, "upper_mark_eV": -7.6}}, "states_at_the_fermi_level_per_eV_per_atom": 0.3, "mean_states_per_eV_per_atom_in_ranges_from_the_fermi_level": {"−1.5 to 0 eV": 0.36, "−0.3 to 0 eV": 0.32, "0 to 0.3 eV": 0.3, "0 to 1.5 eV": 0.28}, "shares_at_the_fermi_level_percent": {"Pd 4d": 9, "the rest": 90}, "states_at_the_fermi_level_per_eV_per_atom_of_its_element": {"Pd 4d": 0.11, "Zn 3d": 0.005}}, "structure": {"cell": {"a": 5.686, "b": 11.095, "c": 4.394}, "sites": [["Mg", "2a", 0, 0, 0], ["Mg", "4g", 0.1032, 0.2639, 0], ["Mg", "4h", 0.1829, 0.6131, 0.5], ["Pd", "4h", 0.1702, 0.8674, 0.5], ["Zn", "2c", 0, 0.5, 0]], "relaxed_in": "r²SCAN", "starting_structure": "a calculated one from the Alexandria database"}, "ground_state": {"method": "r²SCAN", "program": "our DFT code", "energy_above_hull_meV_per_atom": 54, "magnetic_order": "none"}, "notes_on_the_results": {"notes": ["Within 1.5 eV of the Fermi level the density of states, per eV and atom and averaged over about 0.1 eV, is highest (0.44) at −1.15 eV. Within 1.5 eV of the Fermi level it is lowest (0.21) at the upper end of that range.", "The rest of the states lies in shells that aren't named, such as most elements' outer s, or in no orbital, as between the atoms. At the Fermi level it is so large that the named shells are a poor description. Most metals' empty p shells aren't projected on, so their neighbours' counts and shares take in part of that weight."]}, "run_times": {"this_property": ["Our DFT code, r²SCAN single point with density of states (16 atoms, 192 k-points, 1,080-point k-mesh for the density of states): 49 s on 16 vCPUs (Intel Xeon)."]}}